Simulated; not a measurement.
{"formula": "Ag2Pb2NpO6", "space_group": "C2/m", "property": "relaxed structure and formation energy", "method": {"name": "r²SCAN+U (U = 1 eV on Np)", "program": "dft", "known_error": "On 18 oxides and halides of Np and Pu in our tests, each left out of the fit of its elements' energies, it missed measured formation enthalpies by 0.04 eV per atom on average, but, partly against estimated enthalpies, it put some halides 0.05 to 0.27 too low."}, "notes": ["A learned potential took the relaxation's first steps, and DFT finished it. No distortion of lower symmetry was looked for, except any that an order of spins or orbitals brings, so the crystal may be unstable against one.", "The values with spin–orbit coupling rest on a further run, with no atom moved and the spins started along c. All the others leave it out. Without spin–orbit coupling, the formation energy of a compound of Pb or Bi is probably too low.", "The hull is built from a list of measured and predicted phases of these elements, in the same method. Most of those were relaxed by a learned potential and then loosely by DFT, which in a few left the potential's cell as it was.", "The energies of the metals with a U, and of O₂, F₂ and Cl₂, each have a shift that is fitted to measured formation enthalpies.", "A label such as O1 counts that element's sites, in the structure's order.", "The formation energy is relative to fcc Ag, fcc Pb, Np's fitted energy and O₂'s fitted energy.", "Our list of phases has no other structure of this formula, so none was compared.", "The moments on neptunium are the spins alone, without the orbital moment, which opposes the spin and is usually as large or larger. The real moments on neptunium, and their order, may be quite different, or they may vanish.", "Neptunium has no stable isotope, so this crystal is radioactive.", "The formation energy isn't corrected for spin–orbit coupling.", "In our tests on NpO₂ and PuO₂, the gap in r²SCAN+U was 0.9 to 1.4 eV too narrow (against the measured gaps in McCleskey et al., J. Appl. Phys. 113, 013515, 2013).", "With spin–orbit coupling a gap in r²SCAN+U is usually too narrow, so it needn't be nearer the real one than the gap without.", "r²SCAN+U can choose the wrong magnetic order, or give one to a crystal that really has none."], "caution": "Some of these results are doubtful; see the notes after them.", "structure": {"cell": {"a": 6.674, "b": 10.747, "c": 6.41, "beta": 105.33}, "sites": [["Ag", "4g", 0, 0.1537, 0], ["Pb", "4h", 0, 0.3286, 0.5], ["Np", "2c", 0, 0, 0.5], ["O", "4i", 0.2597, 0, 0.6897], ["O", "8j", 0.1092, 0.1588, 0.3315]], "relaxed_in": "r²SCAN+U (U = 1 eV on Np)", "before_relaxation": {"source": "a calculated one from the Alexandria database", "space_group": "C2/m", "cell": {"a": 6.532, "b": 11.008, "c": 6.414, "beta": 100.43}, "sites": [["Ag", "4g", 0, 0.1452, 0], ["Pb", "4h", 0, 0.329, 0.5], ["Np", "2c", 0, 0, 0.5], ["O", "4i", 0.271, 0, 0.6721], ["O", "8j", 0.1149, 0.1521, 0.3258]]}}, "values": {"formation_energy_eV_per_atom": -1.573, "energy_above_hull_meV_per_atom": 79, "band_gap_eV": 1.96, "gap_is_direct": false, "least_direct_gap_eV": 2.07, "density_g_per_cm3": 7.21, "volume_Å3_per_atom": 20.16, "magnetic_order": "ferromagnetic", "kind_of_order_is_decided_in_this_method": false, "net_moment_μB_per_formula_unit": 1.0, "band_gap_with_spin_orbit_eV": 1.77, "dimensions_of_bonding": 3, "is_polar": false, "nearest_neighbours_Å": {"Np–O": 1.84, "Ag–O": 2.06, "Pb–O": 2.33}, "neighbours": {"Ag": "2 O at 2.06 Å (177° apart)", "Pb": "6 O (2 at 2.33, 2 at 2.55 and 2 at 2.91 Å)", "Np": "6 O (2 at 1.84 and 4 at 2.24 Å, the nearest two 180° apart) [NpO₆ octahedron, uneven bonds, angles 81 to 99°]", "O1": "1 Np at 1.84 Å and 2 Pb at 2.91 Å", "O2": "1 Ag at 2.06 Å, 1 Np at 2.24 Å and 2 Pb at 2.33 and 2.55 Å"}, "shortest_distances_of_other_pairs_Å": {"Ag–Ag": 3.3, "Pb–Np": 3.53, "Ag–Np": 3.61, "Pb–Pb": 3.68, "Ag–Pb": 3.72}, "lowest_mixture_of_other_formulas": [{"formula": "PbNpO4", "space_group": "Pbcm", "share_of_atoms": 0.545, "formation_energy_eV_per_atom": -2.451, "structure_is_by_analogy": true}, {"formula": "Ag2PbO2", "space_group": "C2/c", "share_of_atoms": 0.455, "formation_energy_eV_per_atom": -0.693, "structure_is_from": "the Materials Project"}], "energy_above_that_mixture_meV_per_atom": 79}, "notes_on_the_results": {"notes": ["Another state ties with parallel spins, which are shown by convention.", "The lowest orders that were compared lie within 1 meV per magnetic atom of each other, so in this method the crystal would order only below about 10 K, if at all, unless other pairs of spins couple more strongly.", "Through its 6 O, Pb shares edges with 3 Pb and 3 Np. Through its 6 O, Np shares edges with 6 Pb. That count leaves out Ag.", "The magnetic order is undecided, since the lowest states are too close to rank with confidence.", "The gap depends on the order: in r²SCAN+U and on the same k-points, another state, with opposed spins and no net moment, has a gap that is 0.11 eV wider.", "Occupations of the f shells' natural orbitals, out of 1 for each spin, with U = 1 eV on Np: Np, majority 1.00, 0.57, 0.28, 0.27, 0.16, 0.15, 0.07 and minority 0.51, 0.22 × 2, 0.13, 0.12, 0.07, 0.00. These 5f orbitals are found without spin–orbit coupling, which would mix them, so the real states are combinations of them.", "The electrons with a U may settle in several states, and this is the lowest that a search found in this cell.", "The band gap is indirect, from Γ to the zone-boundary point k = (0, 0, 0.5). Both edges of the gap belong to the majority spin. The least direct gap within one spin lies at the zone-boundary point k = (0, 0, 0.5). Here k is in the reciprocal axes of the conventional cell."]}, "run_times": {"relaxation_and_ground_state": ["The learned potential PET-OMat, first guess at the structure, which DFT may not use (11 atoms): 11 s on 4 vCPUs (Intel Xeon).", "r²SCAN+U single point, 10 runs: from 20 s (11 atoms, 45 k-points, light settings) to 1.8 min (22 atoms, 24 k-points, spin-polarised, light settings) on 4 vCPUs (Intel Xeon), summing to 6.6 min.", "r²SCAN+U single point, 8 runs (spin-polarised): from 14 s to 60 s (both of those: 22 atoms, 32 k-points, light settings) on 16 vCPUs, summing to 4.8 min.", "r²SCAN+U search for the lowest filling of the orbitals, 2 runs (11 atoms, 18 k-points, spin-polarised, light settings): 15 to 16 s each on 4 vCPUs (Intel Xeon).", "r²SCAN+U relaxation (11 atoms, 45 k-points, spin-polarised, 11 steps): 1.8 min on 16 vCPUs (Intel Xeon).", "r²SCAN+U single point with band energies, 2 runs (11 atoms, 192 k-points, spin-polarised): 16 s (bands at 11 k-points) and 56 s (bands at 75 k-points) on 16 vCPUs.", "r²SCAN+U single point with band energies (11 atoms, 24 k-points, bands at 14 k-points, spin-polarised): 40 s on 4 vCPUs (Intel Xeon).", "r²SCAN+U+SOC single point with band energies, 2 runs (11 atoms, 24 k-points): 60 s (bands at 14 k-points) and 3.8 min (with a search for the band edges over many further k-points) on 16 vCPUs (Intel Xeon).", "Together these used 3.9 vCPU-hours."]}}